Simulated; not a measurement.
{"film": "amorphous In–Ga–Zn oxide (In:Ga:Zn = 1:3:6)", "defect": "an oxygen vacancy", "method": "Plane-wave PAW DFT in VASP 6.6.1, with the potentials In_d, Ga_d_GW, Zn, O and H, at 450 eV, in a periodic amorphous cell of about 72 metal atoms, made self-consistent at the one k-point (¼, ¼, ¼). Each run begins with a rough one in PBEsol, which in a charged cell gives a BRMIX warning, as it starts from neutral atoms. Every run is a single point at a structure that r²SCAN relaxed in our DFT code, in a cell that a learned potential had quenched. A defect's structure is a minimum from a search about one site. It needn't be the lowest there, nor its charge the stable one. The cell has one defect for about 100 O, and a uniform background cancels any charge. Its O are matched to the perfect film's by the least movement, which also names any vacant site, and a distance from the defect is from the nearest of that site and its H. r²SCAN and LAK are meta-GGAs, and HSE06 is a screened hybrid. A hyperfine coupling, as ESR or ENDOR sees it, is between the cell's one unpaired electron and a nucleus, with the atoms at rest, scalar relativity and no spin–orbit coupling. It has an isotropic (Fermi contact) part and a dipolar one, and its principal values include both. The core's polarisation is included for O, and left out for the metals. The nuclear g-factors are 5.586 for ¹H, −0.758 for ¹⁷O, 1.231 for ¹¹⁵In, 1.344 for ⁶⁹Ga and 0.350 for ⁶⁷Zn, from PySCF's table. An atom's spin is that within its own sphere, so the atoms' spins add up to less than one, and H's small sphere holds only about 37% of a neutral H atom's. The spread is the share of the atoms over which the spin lies, by the participation ratio of their spins' sizes. The pattern's standard deviation is that in field of all the ESR lines together, resolved splittings included, from the couplings of all the cell's In, Ga and H, taken as those isotopes, over all directions, at a g of 2 and in a much greater field. It isn't one line's width, and where one nucleus gives most of it, ESR may see separate lines. In, Ga and Zn count as bonded to O within 2.65, 2.35 and 2.5 Å, and to H within 2.45, 2.2 and 2.25, and H to O within 1.3.", "film's_making": "The film is modelled by 8 cubic, periodic and stoichiometric cells of 154 atoms, with no surface and no hydrogen of their own. A learned potential cooled each from a melt, at 10 K/ps from 1,900 to 700 K, at no pressure. r²SCAN relaxed the cells to zero pressure, though a cube keeps a shear stress of about 1 GPa, and aged them: it put a vacancy (neutral, and +2) or a proton at each O, or a hydride beside each metal atom, relaxed, undid that and relaxed again, and kept any form that was over 0.04 eV lower with no O–O or metal–metal bond. A wider search can still find lower ones. A sputtered or ALD film isn't made so, and its structure may differ.", "known_errors": "Such a form is almost never the stable one, and many sites have none. Of about 2,100, 99% lay over the mean of the two neighbouring charges in HSE06, and a neutral H atom by 1.7 to 3.2 eV. In eight small radicals in r²SCAN, each element's largest principal values were on average within 3% of those of PySCF with all electrons. In another, whose spin lies in a p orbital of O, r²SCAN's isotropic part there was 50% too large, and HSE06's 4%. At a Zn with spin in its d shell, the core's term that is left out can exceed the isotropic coupling. In six defects' cells in r²SCAN, four k-points moved the largest isotropic coupling by at most 3%, though in three the gap closed, so a larger cell, which wasn't tried, might not hold the electron so. LAK's and HSE06's values are at r²SCAN's structure, and would differ at their own. No second code has repeated a film.", "lab_check": "Against the largest principal values at ten nuclei, of interstitial Zn in ZnSe, H in CaF₂, muonium in MgO and the radicals ZnH, GaO and InO, HSE06's median miss was 5%, with eight within 30%, which passes our bars of 15% and three quarters. r²SCAN's was 5%, and LAK's 6%. But the only Ga and In among them, in GaO and InO, were 46 and 68% too small in HSE06, 30 and 44% in r²SCAN, and 10 and 12% in LAK. We found no measured coupling of a vacancy, or in a film.", "series": "Hyperfine couplings: oxygen vacancies in amorphous In–Ga–Zn oxide (In:Ga:Zn = 1:3:6)", "cell": {"name": "cell 8, site 103, from a later search", "atoms_with_no_defect": "In7 Ga21 Zn42 O84", "side_Å": 12.48, "film's_density_g/cm³": 5.44}, "charge": "+1", "metals_about_the_vacant_site_in_the_perfect_film": "Ga2Zn", "electrons": "one more than O²⁻, OH⁻, H⁻ and H₂ need", "spin's_spread": {"r²SCAN": 0.059, "LAK": 0.059, "HSE06": 0.05}, "atom_with_the_most_spin_in_its_sphere": {"r²SCAN": "Ga 19", "LAK": "Ga 19", "HSE06": "Ga 19"}, "nuclei,_which_are_any_H_and_the_atoms_with_the_most_spin_or_contact_density": [{"nucleus": "⁶⁹Ga of atom 19", "neighbours": "O at 1.83, 1.84 and 1.88 Å; nearest metal Ga at 2.78 Å", "from_the_defect_Å": 1.69, "in_the_perfect_film": "O at 1.82, 1.84, 1.84 and 1.89 Å; nearest metal Zn at 2.81 Å", "moved_from_there_Å": 0.19, "spin_in_s,_p_and_d": {"r²SCAN": "0.043 0.081 0.014", "LAK": "0.044 0.080 0.013", "HSE06": "0.047 0.088 0.016"}, "isotropic_coupling_MHz": {"r²SCAN": 803, "LAK": 820, "HSE06": 846}, "principal_values_MHz": {"r²SCAN": [744, 746, 919], "LAK": [756, 759, 944], "HSE06": [782, 785, 970]}}, {"nucleus": "⁶⁹Ga of atom 16", "neighbours": "O at 1.81, 1.82 and 1.82 Å; nearest metal Ga at 2.78 Å", "from_the_defect_Å": 1.75, "in_the_perfect_film": "O at 1.81, 1.82, 1.83 and 1.83 Å; nearest metal Ga at 3.08 Å", "moved_from_there_Å": 0.16, "spin_in_s,_p_and_d": {"r²SCAN": "0.037 0.080 0.013", "LAK": "0.037 0.079 0.013", "HSE06": "0.041 0.087 0.014"}, "isotropic_coupling_MHz": {"r²SCAN": 667, "LAK": 678, "HSE06": 724}, "principal_values_MHz": {"r²SCAN": [611, 612, 778], "LAK": [618, 620, 797], "HSE06": [665, 665, 843]}}, {"nucleus": "¹⁷O of atom 82", "neighbours_(and_how_many_O_each_metal_has)": "Ga at 1.83 Å (3 O), Ga at 2.04 Å (5 O), In at 2.17 Å (5 O), Zn at 2.39 Å (5 O)", "from_the_defect_Å": 3.08, "in_the_perfect_film": "Ga at 1.84 Å (4 O), Ga at 2.04 Å (5 O), In at 2.16 Å (5 O), Zn at 2.40 Å (5 O)", "moved_from_there_Å": 0.05, "spin_in_s,_p_and_d": {"r²SCAN": "0.002 0.066 0.000", "LAK": "0.003 0.066 0.000", "HSE06": "0.003 0.065 0.000"}, "isotropic_coupling_MHz": {"r²SCAN": -19.9, "HSE06": -19.2}, "principal_values_MHz": {"r²SCAN": [-6.3, -6.7, -46.8], "LAK": [-10.5, -11.2, -48.9], "HSE06": [-5.7, -6.1, -45.8]}}, {"nucleus": "¹⁷O of atom 133", "neighbours_(and_how_many_O_each_metal_has)": "Ga at 1.88 Å (3 O), Zn at 2.00 Å (4 O), Zn at 2.07 Å (5 O), Zn at 2.16 Å (4 O)", "from_the_defect_Å": 3.02, "in_the_perfect_film": "Ga at 1.89 Å (4 O), Zn at 2.00 Å (4 O), Zn at 2.03 Å (5 O), Zn at 2.12 Å (4 O)", "moved_from_there_Å": 0.08, "spin_in_s,_p_and_d": {"r²SCAN": "0.003 0.059 0.000", "LAK": "0.003 0.061 0.000", "HSE06": "0.003 0.055 0.000"}, "isotropic_coupling_MHz": {"r²SCAN": -23.1, "HSE06": -21.6}, "principal_values_MHz": {"r²SCAN": [-11.2, -11.5, -46.6], "LAK": [-13.9, -14.4, -48.5], "HSE06": [-10.4, -10.6, -43.8]}}, {"nucleus": "⁶⁷Zn of atom 67", "neighbours": "O at 1.89, 1.93, 2.01 and 2.01 Å; nearest metal Ga at 2.81 Å", "from_the_defect_Å": 4.57, "in_the_perfect_film": "O at 1.87, 1.94, 1.95 and 1.99 Å; nearest metal Ga at 2.80 Å", "moved_from_there_Å": 0.16, "spin_in_s,_p_and_d": {"r²SCAN": "0.002 0.002 0.002", "LAK": "0.002 0.003 0.002", "HSE06": "0.001 0.002 0.001"}, "isotropic_coupling_MHz": {"r²SCAN": 6.9, "LAK": 7.1, "HSE06": 5.8}, "principal_values_MHz": {"r²SCAN": [6.2, 6.3, 8.4], "LAK": [6.3, 6.4, 8.5], "HSE06": [5.2, 5.3, 6.9]}}, {"nucleus": "⁶⁹Ga of atom 24", "neighbours": "O at 1.85, 1.88, 1.92, 1.98 and 2.04 Å; nearest metal Zn at 2.78 Å", "from_the_defect_Å": 4.06, "in_the_perfect_film": "O at 1.85, 1.88, 1.92, 2.00 and 2.04 Å; nearest metal Zn at 2.79 Å", "moved_from_there_Å": 0.06, "spin_in_s,_p_and_d": {"r²SCAN": "-0.001 -0.001 0.000", "LAK": "-0.001 -0.002 0.000", "HSE06": "-0.001 -0.001 0.000"}, "isotropic_coupling_MHz": {"r²SCAN": -18.2, "LAK": -21.2, "HSE06": -16.2}, "principal_values_MHz": {"r²SCAN": [-17.7, -18.2, -18.6], "LAK": [-20.8, -21.3, -21.7], "HSE06": [-15.8, -16.3, -16.7]}}], "ESR_pattern's_standard_deviation_mT": {"whole": {"r²SCAN": 42.0, "LAK": 42.8, "HSE06": 44.7}, "without_the_nucleus_that_adds_most": {"r²SCAN": 26.9, "LAK": 27.3, "HSE06": 29.1}}, "run_times": ["r²SCAN single point with spin, and hyperfine couplings, in VASP (153 atoms): 1,949 s on 16 vCPUs (AMD EPYC).", "LAK single point with spin, and hyperfine couplings, in VASP (153 atoms): 1,705 s on 16 vCPUs (AMD EPYC).", "HSE06 single point with spin, and hyperfine couplings, in VASP (153 atoms): 4,007 s on 32 vCPUs (AMD EPYC)."]}